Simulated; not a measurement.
{"material": "amorphous Sc₀.₇Mg₀.₃O₁.₃₅ on monolayer WS₂", "family": "amorphous insulators on monolayer channels", "design": {"channel": "WS2", "host": "Sc", "guest": "Mg", "share": 0.3, "nitrogen": 0}, "what": "one cell of amorphous Sc₀.₇Mg₀.₃O₁.₃₅", "formula": "Mg14Sc34O65", "method": "Quenched from the melt with the learned potential PET-MAD, which also gave the vibrations, and relaxed with its cell in r²SCAN (our DFT code). The gap with vibrations is from one snapshot, so its difference from the gap at rest is noisy. A gap is at Γ. It passes over one filled level for every 20 anions, and up to as many empty ones that are spread over fewer than ten atoms. Our DFT code is version 0.2.0, and VASP is version 6.6.1, in our patched build r10. PET-MAD gives forces in two ways, as the gradient of its energy and by a quicker direct prediction, which needn't agree with it. This cell was quenched with the gradient, and the glasses in the method's own check against measurements with the direct forces. The optical permittivity is from r²SCAN in VASP.", "check_against_measurements": {"summary": "This method failed its check, against 20 barriers for holes by photoemission on MoS₂ and WS₂ of one or more layers. A change of insulator was 1.31 eV off (root mean square), where 0.5 was allowed and predicting no change gives 1.28. The values were 1.0 eV off, and the worst, one each of TiO₂ and ZnO, 2.5 eV. Three changes of channel on silica were 0.95 eV off, against 0.57. Six conduction edges by internal photoemission were from 0.4 eV too low to 1.4 eV too high. These figures are from before hydrogen was tethered to the anions in the melt. The channel's gap, which the barrier for electrons subtracts, is unchecked, as are the density, the permittivity and the bonds.", "properties": {}}, "caveats": ["By our own rule, a cell is partly crystallised if its cations' strongest Bragg peak is over half a perfect crystal's. Glassy ones have 0.15 to 0.4 of it, and some lie between.", "The hybrid's gaps of these glasses can miss those of real films by about 2 eV either way. Silica's is 9.9 eV against a measured 8.9 (Afanas'ev and Stesmans, 2000)."], "quench_ps": 14.7, "partly_crystallised": false, "density_g_cm3": 3.531, "optical_permittivity_zz": 3.836, "gap_ev": {"r2scan": 4.301, "hse06": 5.397, "dielectric_dependent_pbe0": 6.246, "dielectric_dependent_pbe0_with_vibrations": 6.004}, "cations": {"Mg": {"anions_around": 4.786, "median_bond_angstrom": 2.05}, "Sc": {"anions_around": 5.824, "median_bond_angstrom": 2.1}}, "largest_force_left_ev_angstrom": 0.025, "structure_from_learned_potential": {"lattice_angstrom": [[11.109, 0.0, 0.0], [0.0, 11.109, 0.0], [0.0, 0.0, 11.109]], "sites_fractional": [["Mg", 0.9553, 0.824, 0.1501], ["O", 0.819, 0.7179, 0.1162], ["O", 0.8465, 0.7355, 0.5141], ["O", 0.5632, 0.4556, 0.7745], ["O", 0.3808, 0.2051, 0.4025], ["Mg", 0.3403, 0.9867, 0.2074], ["Mg", 0.8741, 0.5487, 0.1391], ["O", 0.7338, 0.4441, 0.103], ["O", 0.622, 0.5932, 0.5892], ["O", 0.2257, 0.8597, 0.2861], ["O", 0.1247, 0.1135, 0.9684], ["Sc", 0.1309, 0.9334, 0.6505], ["Sc", 0.0759, 0.7329, 0.8871], ["O", 0.8202, 0.2561, 0.2432], ["O", 0.7157, 0.9063, 0.2599], ["O", 0.4303, 0.6822, 0.8715], ["Sc", 0.4468, 0.5223, 0.1645], ["Sc", 0.0882, 0.9812, 0.3142], ["O", 0.4371, 0.9306, 0.8396], ["Mg", 0.2315, 0.7548, 0.1449], ["O", 0.0534, 0.5763, 0.472], ["O", 0.1626, 0.0655, 0.4683], ["Mg", 0.8777, 0.9114, 0.4667], ["Sc", 0.9328, 0.6578, 0.3669], ["Sc", 0.6358, 0.4389, 0.9458], ["Sc", 0.5821, 0.64, 0.7672], ["O", 0.4712, 0.0959, 0.1161], ["O", 0.3098, 0.6183, 0.444], ["O", 0.9009, 0.0597, 0.3729], ["O", 0.1911, 0.385, 0.4972], ["O", 0.9897, 0.3873, 0.038], ["Sc", 0.18, 0.5168, 0.3471], ["Sc", 0.83, 0.9486, 0.7469], ["O", 0.4773, 0.4018, 0.5435], ["O", 0.6734, 0.0363, 0.8076], ["O", 0.0714, 0.5506, 0.704], ["Sc", 0.5403, 0.2399, 0.5055], ["Mg", 0.3208, 0.4405, 0.6041], ["Sc", 0.6109, 0.0595, 0.9884], ["Sc", 0.8139, 0.0575, 0.2107], ["O", 0.7516, 0.7635, 0.7404], ["O", 0.3319, 0.8844, 0.0589], ["O", 0.5698, 0.7653, 0.4045], ["Sc", 0.5509, 0.9784, 0.6975], ["Mg", 0.4922, 0.5693, 0.4644], ["O", 0.0473, 0.7715, 0.6741], ["O", 0.5197, 0.7991, 0.6623], ["Mg", 0.4945, 0.1859, 0.2637], ["Sc", 0.6029, 0.9552, 0.387], ["Sc", 0.4791, 0.2646, 0.7691], ["Sc", 0.6721, 0.761, 0.5563], ["O", 0.8948, 0.1155, 0.8037], ["Sc", 0.125, 0.2234, 0.1138], ["O", 0.4497, 0.4555, 0.9932], ["O", 0.6311, 0.1375, 0.3713], ["Sc", 0.6815, 0.4258, 0.6229], ["Sc", 0.0019, 0.1593, 0.6676], ["Mg", 0.9547, 0.0408, 0.9648], ["O", 0.9533, 0.9837, 0.6142], ["Sc", 0.2819, 0.9965, 0.9176], ["O", 0.2713, 0.8422, 0.5735], ["O", 0.972, 0.0036, 0.1456], ["O", 0.9778, 0.8294, 0.3314], ["O", 0.0873, 0.7722, 0.0532], ["O", 0.1642, 0.0966, 0.7253], ["O", 0.511, 0.343, 0.1943], ["O", 0.3145, 0.6055, 0.6903], ["O", 0.6428, 0.2498, 0.6682], ["O", 0.1589, 0.3547, 0.2529], ["O", 0.9195, 0.628, 0.8753], ["O", 0.6616, 0.619, 0.9229], ["O", 0.5816, 0.246, 0.922], ["O", 0.697, 0.3532, 0.4516], ["O", 0.0344, 0.5723, 0.2264], ["Sc", 0.3342, 0.5205, 0.8634], ["Sc", 0.1709, 0.6606, 0.5921], ["O", 0.2362, 0.3278, 0.0199], ["Sc", 0.1413, 0.4852, 0.0892], ["Sc", 0.678, 0.4146, 0.275], ["Sc", 0.7803, 0.7521, 0.9428], ["O", 0.3201, 0.3632, 0.7627], ["O", 0.0514, 0.3187, 0.7535], ["Sc", 0.3569, 0.788, 0.7395], ["Sc", 0.2065, 0.2348, 0.3858], ["O", 0.5113, 0.6962, 0.1385], ["O", 0.2012, 0.1112, 0.2313], ["O", 0.8544, 0.4799, 0.6612], ["O", 0.2745, 0.5776, 0.1879], ["O", 0.9142, 0.8808, 0.8938], ["O", 0.7987, 0.3592, 0.8845], ["O", 0.3624, 0.163, 0.883], ["Mg", 0.7407, 0.2062, 0.8173], ["Sc", 0.6588, 0.7084, 0.2456], ["O", 0.1776, 0.5728, 0.935], ["O", 0.5577, 0.5456, 0.3056], ["Sc", 0.0256, 0.4214, 0.5878], ["O", 0.9519, 0.2654, 0.5271], ["Mg", 0.8283, 0.2981, 0.063], ["O", 0.4247, 0.9622, 0.3692], ["Sc", 0.9525, 0.4453, 0.85], ["Mg", 0.427, 0.269, 0.0333], ["Sc", 0.8187, 0.2171, 0.4165], ["Mg", 0.3465, 0.799, 0.4083], ["O", 0.6939, 0.9475, 0.5537], ["O", 0.6439, 0.8799, 0.9946], ["O", 0.4535, 0.1115, 0.6222], ["O", 0.7776, 0.1211, 0.0361], ["Mg", 0.3389, 0.0508, 0.4973], ["Sc", 0.4852, 0.8013, 0.9976], ["O", 0.204, 0.862, 0.8184], ["Sc", 0.9034, 0.6578, 0.6809], ["Sc", 0.2012, 0.2423, 0.8439], ["O", 0.788, 0.574, 0.3025]]}, "structure_after_r2scan": {"lattice_angstrom": [[10.96, 0.018, 0.166], [0.018, 11.098, 0.035], [0.166, 0.035, 11.249]], "sites_fractional": [["Mg", 0.9534, 0.8233, 0.1519], ["O", 0.8167, 0.7174, 0.1148], ["O", 0.8481, 0.7366, 0.518], ["O", 0.5663, 0.4556, 0.7756], ["O", 0.3805, 0.2074, 0.4053], ["Mg", 0.3411, 0.9884, 0.2052], ["Mg", 0.8735, 0.5493, 0.1437], ["O", 0.7321, 0.4472, 0.1037], ["O", 0.6176, 0.5943, 0.5877], ["O", 0.2265, 0.8599, 0.2863], ["O", 0.1248, 0.1135, 0.9704], ["Sc", 0.1316, 0.9293, 0.6548], ["Sc", 0.0728, 0.734, 0.8898], ["O", 0.8285, 0.2564, 0.2402], ["O", 0.7131, 0.9065, 0.2571], ["O", 0.4248, 0.6802, 0.8706], ["Sc", 0.4485, 0.5253, 0.1621], ["Sc", 0.0865, 0.9813, 0.3158], ["O", 0.4363, 0.9262, 0.8381], ["Mg", 0.232, 0.7564, 0.1475], ["O", 0.0523, 0.5767, 0.4728], ["O", 0.1592, 0.0668, 0.4695], ["Mg", 0.8761, 0.9137, 0.4724], ["Sc", 0.9301, 0.6575, 0.3702], ["Sc", 0.6403, 0.4408, 0.9447], ["Sc", 0.5829, 0.6404, 0.7664], ["O", 0.472, 0.0996, 0.1164], ["O", 0.3064, 0.6209, 0.4414], ["O", 0.901, 0.0584, 0.3723], ["O", 0.1912, 0.3845, 0.4951], ["O", 0.992, 0.3859, 0.0414], ["Sc", 0.1792, 0.5161, 0.3467], ["Sc", 0.832, 0.9487, 0.7528], ["O", 0.4776, 0.4019, 0.5452], ["O", 0.6727, 0.0411, 0.8067], ["O", 0.0717, 0.5443, 0.7014], ["Sc", 0.5391, 0.239, 0.5047], ["Mg", 0.3166, 0.4335, 0.6074], ["Sc", 0.6127, 0.0631, 0.9879], ["Sc", 0.8134, 0.0596, 0.2122], ["O", 0.7511, 0.7658, 0.7418], ["O", 0.332, 0.8863, 0.0582], ["O", 0.5639, 0.767, 0.4067], ["Sc", 0.5525, 0.9785, 0.6976], ["Mg", 0.4879, 0.5717, 0.4653], ["O", 0.05, 0.7675, 0.6773], ["O", 0.5215, 0.7988, 0.6646], ["Mg", 0.4941, 0.1859, 0.2643], ["Sc", 0.6016, 0.9565, 0.3873], ["Sc", 0.4847, 0.2659, 0.7725], ["Sc", 0.6696, 0.7611, 0.5536], ["O", 0.8994, 0.1141, 0.804], ["Sc", 0.1223, 0.2238, 0.1156], ["O", 0.4492, 0.4558, 0.9937], ["O", 0.6344, 0.1382, 0.3675], ["Sc", 0.6793, 0.4269, 0.6163], ["Sc", 0.0079, 0.1578, 0.6646], ["Mg", 0.9537, 0.0418, 0.9662], ["O", 0.954, 0.9817, 0.6165], ["Sc", 0.2815, 0.9946, 0.9176], ["O", 0.2745, 0.8429, 0.5735], ["O", 0.9729, 0.0021, 0.1459], ["O", 0.9745, 0.8282, 0.3305], ["O", 0.0879, 0.7638, 0.0559], ["O", 0.1691, 0.0937, 0.7262], ["O", 0.5118, 0.3446, 0.1966], ["O", 0.3162, 0.6028, 0.6886], ["O", 0.6455, 0.2506, 0.6664], ["O", 0.1594, 0.3547, 0.2525], ["O", 0.9176, 0.6277, 0.8729], ["O", 0.655, 0.6233, 0.9236], ["O", 0.586, 0.2493, 0.9227], ["O", 0.6967, 0.3529, 0.4475], ["O", 0.0324, 0.5694, 0.23], ["Sc", 0.3335, 0.5172, 0.8627], ["Sc", 0.1733, 0.6572, 0.5898], ["O", 0.2375, 0.3246, 0.0209], ["Sc", 0.1426, 0.4842, 0.0923], ["Sc", 0.6737, 0.4169, 0.2754], ["Sc", 0.7788, 0.7514, 0.9443], ["O", 0.3224, 0.3607, 0.765], ["O", 0.0539, 0.3158, 0.7511], ["Sc", 0.3555, 0.7854, 0.7386], ["Sc", 0.2043, 0.2341, 0.3856], ["O", 0.5102, 0.7, 0.1374], ["O", 0.1991, 0.1124, 0.2327], ["O", 0.8503, 0.4835, 0.6523], ["O", 0.2739, 0.5787, 0.1857], ["O", 0.918, 0.8793, 0.8958], ["O", 0.807, 0.3618, 0.8863], ["O", 0.3668, 0.1599, 0.8824], ["Mg", 0.7469, 0.2116, 0.8136], ["Sc", 0.6555, 0.7116, 0.2441], ["O", 0.1666, 0.5605, 0.9289], ["O", 0.5523, 0.5489, 0.3048], ["Sc", 0.0203, 0.4205, 0.5863], ["O", 0.9515, 0.2626, 0.527], ["Mg", 0.8285, 0.2999, 0.0626], ["O", 0.4235, 0.9677, 0.3648], ["Sc", 0.9686, 0.4481, 0.8557], ["Mg", 0.4262, 0.2708, 0.0354], ["Sc", 0.8225, 0.2192, 0.4126], ["Mg", 0.3488, 0.8011, 0.4056], ["O", 0.6922, 0.9473, 0.5497], ["O", 0.6441, 0.8825, 0.9914], ["O", 0.4559, 0.1083, 0.6185], ["O", 0.7799, 0.1211, 0.0381], ["Mg", 0.3373, 0.0505, 0.4988], ["Sc", 0.4853, 0.7998, 0.9927], ["O", 0.2014, 0.8612, 0.8205], ["Sc", 0.9019, 0.6571, 0.6818], ["Sc", 0.2017, 0.2374, 0.8438], ["O", 0.7838, 0.5775, 0.3036]]}, "run_times": ["r²SCAN and HSE06 on the channel in our DFT code, 2 runs (3 to 12 atoms): 22 to 28 s each on 16 vCPUs (AMD EPYC, Intel Xeon).", "melt and quench of the film with PET-MAD, 16 runs (139 atoms): 885 to 2,662 s each on 4 vCPUs (AMD EPYC, Intel Xeon).", "relaxation of the sheet on the film with PET-MAD and D3, 16 runs (175 atoms): 467 to 805 s each on 4 vCPUs (AMD EPYC).", "r²SCAN+rVV10 relaxation of the stack in our DFT code, 16 runs (175 atoms): 71 to 154 s each on 16 vCPUs (AMD EPYC, Intel Xeon).", "melt, quench and vibrations of the glass with PET-MAD, on its energy's gradient, 6 runs (113 atoms): 3,272 to 5,153 s each on 4 vCPUs (AMD EPYC, Intel Xeon).", "r²SCAN relaxation of the glass in our DFT code, 6 runs (113 atoms): 91 to 219 s each on 16 vCPUs (AMD EPYC).", "levels of the glass in our DFT code, once with HSE06 and twice with dielectric-dependent PBE0, 6 runs (113 atoms): 243 to 772 s each on 16 vCPUs (AMD EPYC, Intel Xeon)."]}